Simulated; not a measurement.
{"material": "amorphous Ga₁₃Se₈₇", "family": "selector and phase-change alloys", "design": {"base": "Se", "second": "Ga", "second_percent": 13, "third": null, "third_percent": 0, "fourth": null, "fourth_percent": 0}, "nominal_atomic_percent": {"Ga": 13.0, "Se": 87.0}, "method": "One cell of this glass, which learned potentials quenched from the melt and DFT then relaxed. One cell's values scatter about the glass's. The melts were cooled under a load, which was chosen to bring six trial glasses near their measured densities. So fast a quench leaves more disorder than a real glass has, and the composition may really crystallise or unmix. VASP then calculated the cells in r²SCAN+rVV10 at one k-point, without spin. A cell counts as relaxed if no force is over 0.15 eV/Å. A learned potential proposes how the ions follow a strain or a field, and directions in which it slides are pinned. That can leave one cell's modulus a fifth too high. The moduli are Voigt's averages, an upper bound. Neighbours are counted within 0.4 Å of the sum of their covalent radii but not across four-membered rings, and their means are over the atoms. The mean bond length averages each kind of bond's median. The formation energy is from the elements' crystals and molecules, whose runs had their own cutoff and k-meshes, with no correction. The electrons' responses are plain r²SCAN's. The spectrum is of independent electrons on a finer mesh, with the empty bands raised by HSE06's shift. Tauc's line is fitted where α is 100,000 to 400,000 per cm. The index is at 1550 nm, from that spectrum alone. The index leaves out the defects' absorption, below the Tauc gap or under 0.25 eV in r²SCAN. A nearly gapless cell's index can be a fifth from the others'.", "check_against_measurements": {"summary": "Against measurements on chalcogenide films and glasses, this method's mean error, and its root-mean-square error in a change, were: density 3% low and 4% (32 cases, and 1 with no value); Young's modulus 14% low and 20% (32 cases); index 7% high and 11% (18 cases); dielectric constant κ 4% high and 24% (8 cases, and 2 with no value); Tauc gap 22% low and 29% (27 cases). Over amorphous materials of all sorts, they were 1% high and 2% for 50 bond lengths, and 1% high and 13% for 53 coordination numbers. Between like materials the Tauc gap did no better than predicting no change. There were too few cases to judge dielectric constant κ. No formation energy or thermal conductivity was compared.", "properties": {"density": {"bar": "met", "least_change_taken_as_resolved": "10%"}, "Young's modulus": {"bar": "missed, with an error in a change of 20%, against a bar of 13% and 44% for predicting no change", "least_change_taken_as_resolved": "22%"}, "refractive index": {"bar": "missed, with an error in a change of 11%, against a bar of 3.5% and 22% for predicting no change", "least_change_taken_as_resolved": "13%"}, "mean bond length": {"bar": "missed, with an error in a change of 2.7% among films, against a bar of 2% and 22% for predicting no change", "least_change_taken_as_resolved": "4%"}, "mean coordination number": {"bar": "missed, with an error in a change of 13% (15% among films), against a bar of 10% and 69% for predicting no change", "least_change_taken_as_resolved": "17%"}}, "failed": {"Tauc gap, between like materials": "an error in a change of 29%, against a bar of 9% and 24% for predicting no change"}}, "atoms_in_the_cell": {"Ga": 14, "Se": 89}, "density_g_per_cm3": 4.458, "youngs_modulus_gpa": 17.571, "mean_coordination": 2.388, "mean_bond_length_angstrom": 2.386, "formation_energy_ev_per_atom": -0.128, "bulk_modulus_gpa": 13.56, "shear_modulus_gpa": 6.842, "failures": [], "structure_from_the_learned_potential": {"cubic_cell_side_angstrom": 14.363, "positions_angstrom": {"Ga": [[9.001, 11.281, 11.257], [10.297, 1.471, 11.163], [13.7, 13.945, 8.515], [10.956, 8.847, 13.301], [2.254, 1.24, 0.226], [14.025, 6.6, 13.868], [8.446, 11.189, 0.503], [13.343, 5.386, 6.613], [11.024, 5.231, 12.44], [13.336, 1.135, 13.68], [11.448, 12.776, 13.703], [12.511, 3.316, 9.421], [7.513, 8.34, 12.511], [13.993, 1.934, 6.183]], "Se": [[2.852, 4.645, 10.964], [0.708, 3.186, 4.447], [8.068, 0.636, 11.08], [2.642, 13.44, 6.898], [3.838, 13.796, 0.296], [0.721, 11.532, 3.915], [8.848, 8.798, 0.138], [7.534, 12.162, 12.885], [2.395, 9.314, 1.451], [13.175, 1.846, 1.633], [10.516, 11.01, 4.532], [4.814, 5.042, 4.725], [10.842, 10.92, 8.403], [10.494, 12.095, 1.373], [2.413, 10.433, 13.699], [4.646, 10.087, 9.542], [4.39, 3.026, 11.896], [2.838, 10.948, 3.073], [0.738, 0.453, 2.11], [7.057, 2.308, 9.721], [5.656, 5.709, 13.916], [14.139, 4.984, 9.945], [2.203, 8.705, 6.931], [9.68, 0.82, 3.284], [0.01, 12.598, 1.696], [6.622, 1.763, 1.354], [12.454, 1.02, 10.152], [0.05, 9.7, 6.88], [11.994, 9.093, 4.224], [12.128, 3.313, 7.039], [9.666, 4.575, 14.321], [6.407, 7.269, 7.828], [8.192, 6.371, 2.4], [8.863, 14.102, 5.203], [8.364, 0.052, 1.547], [9.163, 2.719, 6.756], [10.892, 7.367, 11.443], [9.491, 12.662, 9.31], [11.301, 10.946, 12.071], [6.92, 11.574, 2.339], [0.498, 7.789, 11.972], [6.192, 12.424, 6.876], [1.105, 6.139, 1.375], [12.497, 13.004, 6.683], [3.185, 3.034, 1.575], [8.432, 7.797, 4.228], [5.654, 0.712, 13.91], [13.22, 4.51, 12.981], [0.319, 9.96, 12.837], [5.816, 9.498, 2.406], [7.351, 1.329, 5.99], [10.317, 3.842, 10.502], [4.408, 6.079, 7.921], [8.083, 5.862, 8.596], [4.579, 3.174, 6.093], [2.505, 0.268, 4.853], [0.963, 5.127, 7.886], [3.407, 11.725, 10.707], [7.365, 5.936, 12.305], [10.876, 0.884, 13.43], [0.928, 1.271, 8.062], [1.633, 11.238, 9.145], [10.769, 4.298, 3.551], [6.623, 11.126, 8.992], [12.289, 7.871, 0.728], [13.808, 13.106, 13.542], [5.467, 9.362, 13.237], [6.234, 8.615, 4.528], [4.156, 7.402, 13.242], [8.567, 4.911, 6.433], [13.063, 0.123, 4.948], [3.77, 1.117, 10.783], [1.006, 1.896, 12.684], [4.16, 11.692, 6.164], [8.436, 4.182, 3.221], [4.568, 1.305, 4.606], [13.169, 8.45, 8.434], [2.624, 8.036, 4.731], [14.147, 12.214, 10.123], [11.636, 4.216, 1.276], [4.054, 6.487, 10.283], [9.598, 10.223, 6.508], [2.602, 4.801, 0.178], [13.393, 9.438, 2.463], [2.501, 5.701, 4.661], [11.758, 7.058, 7.203], [13.721, 5.12, 4.251], [5.332, 1.094, 8.879], [8.286, 9.154, 10.413]]}}, "structure_relaxed_by_dft": {"cubic_cell_side_angstrom": 14.392, "positions_angstrom": {"Ga": [[9.186, 11.278, 11.253], [10.366, 1.522, 11.145], [14.063, 14.294, 8.607], [10.984, 9.078, 13.518], [2.282, 1.436, 0.278], [13.83, 6.876, 13.885], [8.389, 11.221, 0.461], [13.198, 5.475, 6.723], [10.781, 5.336, 12.289], [13.281, 1.395, 13.859], [11.446, 12.937, 13.809], [12.499, 3.443, 9.443], [7.504, 8.285, 12.639], [14.218, 2.214, 6.201]], "Se": [[2.764, 4.298, 10.921], [0.892, 3.749, 4.624], [8.18, 0.598, 11.031], [2.848, 13.514, 7.046], [3.764, 13.957, 0.475], [0.622, 11.572, 4.221], [8.831, 8.804, 0.202], [7.533, 12.016, 12.756], [2.357, 9.392, 1.679], [13.15, 2.233, 1.727], [10.302, 11.047, 4.572], [5.28, 4.697, 4.591], [10.864, 10.902, 8.31], [10.453, 12.105, 1.356], [2.365, 10.577, 14.017], [4.635, 9.378, 9.278], [4.335, 2.767, 11.93], [2.77, 11.006, 3.287], [0.733, 0.886, 2.241], [7.047, 2.253, 9.72], [5.457, 5.828, 13.939], [14.027, 5.167, 10.108], [2.215, 7.573, 7.033], [9.695, 0.718, 3.421], [14.247, 13.089, 1.911], [6.656, 1.909, 1.281], [12.635, 1.193, 10.287], [0.286, 8.734, 6.193], [12.067, 9.378, 4.403], [12.165, 3.314, 7.052], [9.515, 4.911, 14.245], [6.326, 7.011, 7.667], [7.501, 5.936, 2.506], [8.686, 14.023, 5.258], [8.391, 0.202, 1.574], [9.116, 2.514, 6.748], [10.893, 7.733, 11.382], [9.499, 12.611, 9.287], [11.452, 11.098, 12.162], [6.814, 11.703, 2.229], [0.352, 8.083, 12.026], [6.206, 11.642, 6.821], [0.835, 6.015, 1.299], [12.717, 13.335, 6.859], [3.317, 3.35, 1.382], [8.758, 7.518, 3.719], [5.68, 0.627, 13.998], [13.035, 4.802, 12.833], [0.302, 10.216, 13.008], [5.902, 9.574, 2.631], [7.189, 1.302, 5.942], [10.222, 3.9, 10.389], [4.439, 5.633, 7.923], [8.076, 5.747, 8.508], [4.315, 2.988, 5.868], [2.426, 0.083, 4.931], [0.87, 5.247, 8.01], [2.957, 10.348, 10.579], [7.213, 5.897, 12.357], [10.872, 0.995, 13.473], [1.158, 1.674, 8.087], [1.214, 10.953, 9.073], [10.708, 4.535, 3.355], [6.373, 10.926, 9.166], [12.299, 8.124, 0.825], [13.859, 13.322, 13.891], [5.475, 9.463, 13.044], [6.955, 8.737, 4.565], [4.051, 7.548, 13.168], [8.749, 4.756, 6.417], [13.266, 0.299, 5.043], [3.853, 0.826, 10.802], [0.914, 2.016, 12.79], [3.957, 11.477, 6.428], [8.479, 3.868, 3.218], [4.377, 1.192, 4.283], [13.415, 8.603, 8.151], [3.517, 7.981, 5.041], [0.337, 12.746, 10.32], [11.586, 4.467, 1.095], [3.906, 6.176, 10.225], [9.503, 10.126, 6.552], [2.344, 4.9, 14.311], [13.635, 10.015, 2.85], [3.533, 6.051, 3.742], [11.673, 7.14, 7.488], [13.76, 5.511, 4.395], [5.374, 0.979, 8.859], [8.814, 8.806, 10.601]]}}, "run_times": ["melt and quench on a learned NEP in LAMMPS, and an anneal on PET-MAD-S 1.6, 6 runs (97 to 104 atoms): 991 to 1,168 s each on 4 vCPUs (AMD EPYC).", "r²SCAN+rVV10 relaxation in VASP, 6 runs (97 to 104 atoms): 974 to 2,947 s each on 16 vCPUs (AMD EPYC, Intel Xeon).", "r²SCAN response to a field in VASP, with no result, 3 runs: 71 to 178 s each on 16 vCPUs (AMD EPYC).", "r²SCAN+rVV10 elastic constants in VASP, 6 runs (97 to 104 atoms): 845 to 2,138 s each on 16 vCPUs (AMD EPYC, Intel Xeon).", "HSE06 levels in VASP, 4 runs (97 to 104 atoms): 288 to 481 s each on 16 vCPUs (AMD EPYC).", "r²SCAN optical spectrum in VASP, 4 runs (97 to 104 atoms): 441 to 938 s each on 16 vCPUs (AMD EPYC, Intel Xeon).", "r²SCAN response to a field in VASP (97 atoms): 4,477 s on 16 vCPUs (AMD EPYC).", "r²SCAN+rVV10 force constants in VASP (97 atoms): 739 s on 16 vCPUs (AMD EPYC)."]}